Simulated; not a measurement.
{"formula": "SrCuTeF", "space_group": "P4/nmm", "property": "effective masses", "method": {"name": "r²SCAN without spin–orbit coupling or phonons, as the bare bands' conductivity masses, averaged over each edge's carriers at 300 K", "program": "The DFT code and BoltzTraP2 26.3.1", "known_error": "In our tests against HSE06 with spin–orbit coupling, r²SCAN's mean masses were 8% off for the electrons of 12 semiconductors and 13% off for the holes of nine, which were mostly too light."}, "notes": ["A carrier's mass is the harmonic mean over directions.", "The distance to the next band is the least at one k-point, among the states within 0.1 eV of the edge.", "Spin–orbit coupling on its heavy atoms can change the masses markedly.", "Spin–orbit coupling splits a degenerate valence top, and can make the holes' density-of-states mass lighter.", "Values are capped at 50 mₑ. A heavier mass is only rough, and the interpolation's noise can make it far too light.", "The remaining notes are on the crystal's structure and ground state.", "r²SCAN puts Cu's and Ag's filled d levels too high, so such a compound's gap is typically 0.6 to 1.1 eV too narrow, and can close.", "With spin–orbit coupling a gap in r²SCAN is usually too narrow, so it needn't be nearer the real one than the gap without."], "structure": {"origin_choice": 2, "cell": {"a": 4.24, "c": 9.206}, "sites": [["Sr", "2c", 0.25, 0.25, 0.3542], ["Cu", "2a", 0.75, 0.25, 0], ["Te", "2c", 0.25, 0.25, 0.8261], ["F", "2b", 0.75, 0.25, 0.5]], "relaxed_in": "r²SCAN", "starting_structure": "a calculated one from the Materials Project"}, "values": {"electron_mass_mₑ": 0.35, "electron_masses_by_direction_mₑ": {"in the ab plane": 0.26, "along c": 1.3}, "electron_density_of_states_mass_mₑ": 0.43, "effective_density_of_conduction_states_at_300_K_per_cm3": 7.2e+18, "conduction_bottom_at": "Γ", "distance_to_the_next_conduction_band_eV": 0.35, "hole_mass_mₑ": 0.75, "hole_masses_by_direction_mₑ": {"in the ab plane": 0.5, "along c": "over 50"}, "hole_density_of_states_mass_mₑ": 3.6, "effective_density_of_valence_states_at_300_K_per_cm3": 1.7e+20, "valence_top_at": "Γ", "distance_to_the_next_valence_band_eV": 0.0}, "ground_state": {"method": "r²SCAN", "program": "dft", "energy_above_hull_meV_per_atom": 11, "magnetic_order": "none"}, "notes_on_the_results": {"notes": ["Holes, whose edge lies at Γ: 0.50 mₑ in the ab plane and 150 along c, with a harmonic mean of 0.75. Their density-of-states mass, with all bands and valleys, is 3.56 mₑ. Two bands meet at the edge."]}, "run_times": {"this_property": ["r²SCAN single point with band energies, 3 runs (8 atoms, 64 k-points): from 7 s (bands at 1 k-point) to 22 s (bands at 111 k-points) on 4 vCPUs (Intel Xeon), summing to 40 s.", "r²SCAN single point with band energies, 4 runs (8 atoms, 64 k-points): from 5 s to 11 s (both of those: bands at 246 k-points) on 16 vCPUs, summing to 32 s.", "BoltzTraP2, band interpolation and Boltzmann transport (8 atoms, 4 bands, 619 irreducible k-points): 15 s on 4 vCPUs (Intel Xeon).", "Together these used 12 vCPU-minutes."]}}